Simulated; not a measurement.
{"formula": "Ca3Zn9Si2", "space_group": "Immm", "property": "electric field gradients and quadrupole couplings", "method": {"name": "r²SCAN", "program": "dft", "known_error": "In our tests on 74 crystals, 83 quadrupole couplings of various elements lay typically 10% from the measured ones, and within 25% four times in five, though small ones can be far off."}, "notes": ["The gradients are for atoms at rest. Vzz is the tensor's principal value of largest size. A coupling is the size of eQVzz/h, for the isotope's tabulated quadrupole moment Q (Stone, IAEA, INDC(NDS)-0833, 2021). A site's number counts its element's sites in the structure's order."], "caution": "Some of these results are doubtful; see the notes after them.", "structure": {"cell": {"a": 4.194, "b": 9.716, "c": 12.325}, "sites": [["Ca", "2a", 0, 0, 0], ["Ca", "4i", 0, 0, 0.3106], ["Zn", "2d", 0.5, 0, 0.5], ["Zn", "8l", 0, 0.28, 0.1327], ["Zn", "8l", 0, 0.3672, 0.3345], ["Si", "4h", 0, 0.216, 0.5]], "relaxed_in": "r²SCAN", "starting_structure": "a calculated one from the Alexandria database"}, "values": {"sites": {"Ca1": {"Vzz_1e21_V_per_m2": -1.46, "asymmetry": 0.94, "isotope": "43Ca", "quadrupole_coupling_size_MHz": 1.44, "highest_NQR_line_MHz": 0.279}, "Ca2": {"Vzz_1e21_V_per_m2": -1.33, "asymmetry": 0.89, "isotope": "43Ca", "quadrupole_coupling_size_MHz": 1.31, "highest_NQR_line_MHz": 0.257}, "Zn1": {"Vzz_1e21_V_per_m2": -4.36, "asymmetry": 0.69, "Vzz_axis": "along c", "isotope": "67Zn", "quadrupole_coupling_size_MHz": 12.9, "highest_NQR_line_MHz": 3.58}, "Zn2": {"Vzz_1e21_V_per_m2": -2.08, "asymmetry": 0.71, "Vzz_axis": "at 57° to its shortest bond (to Zn)", "isotope": "67Zn", "quadrupole_coupling_size_MHz": 6.12, "highest_NQR_line_MHz": 1.7}, "Zn3": {"Vzz_1e21_V_per_m2": -2.38, "asymmetry": 0.32, "Vzz_axis": "at 14° to its shortest bond (to Si)", "isotope": "67Zn", "quadrupole_coupling_size_MHz": 7.01, "highest_NQR_line_MHz": 2.06}, "Si": {"Vzz_1e21_V_per_m2": 1.92, "asymmetry": 0.08}}}, "ground_state": {"method": "r²SCAN", "program": "dft", "energy_above_hull_meV_per_atom": 126, "magnetic_order": "none"}, "notes_on_the_results": {"notes": ["At Zn3, a coarser mesh of k-points changes the gradient by 6%.", "At Ca1, Ca2 and Si, a coarser mesh of k-points may change the gradient by up to a quarter, or by 0.04 × 10²¹ V/m² where it is small.", "Where the asymmetry is near 1, Vzz's sign and axis say little."]}, "run_times": {"this_property": ["r²SCAN single point with electric field gradients, 2 runs (14 atoms): 10 s (375 k-points) and 20 s (768 k-points) on 16 vCPUs (AMD EPYC)."]}}